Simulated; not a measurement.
{"formula": "BN", "space_group": "F-43m", "property": "relaxed structure and ground state", "method": {"name": "vdW-DF2", "program": "VASP 6.6.1", "in_general": "The crystal is relaxed with density functional theory in VASP, a plane-wave PAW code, using vdW-DF2, a nonlocal van der Waals functional, with spin. DFT starts from a learned potential's guess (PET-MAD or PET-OMat) where that lies near the starting structure, and from the starting structure too where the guess goes far. A few collinear magnetic orders are tried wherever a moment survives, and the relaxation keeps the starting symmetry unless such an order lowers it. All this is at 0 K, for perfectly ordered crystals, without zero-point energy, spin–orbit coupling or a Hubbard U. VASP gives the energies, forces and stresses, and our own optimiser moves the atoms and the cell, with the stress corrected for the finite cutoff."}, "structure": {"cell": {"a": 3.658}, "sites": [["B", "4a", 0, 0, 0], ["N", "4c", 0.25, 0.25, 0.25]], "relaxed_in": "vdW-DF2", "starting_structure": "a measured one from the Crystallography Open Database", "before_relaxation": {"space_group": "F-43m", "cell": {"a": 3.615}, "sites": [["B", "4a", 0, 0, 0], ["N", "4c", 0.25, 0.25, 0.25]]}}, "values": {"volume_Å3_per_atom": 6.12, "density_g_per_cm3": 3.37, "formation_energy_eV_per_atom": -1.123, "band_gap_eV": 5.07, "least_direct_gap_eV": 8.78, "magnetic_order": "none"}, "measured": ["Measured at an unlisted temperature: a = 3.615 Å (Wyckoff, Crystal Structures, volume 1, 1963; COD 9008834). That crystal was made under high pressure. The relaxed volume is 3.6% larger."], "notes_on_the_results": {"notes": ["Relaxed BN: space group F-43m, 2 atoms in the primitive cell, 6.12 Å³ per atom, 3.37 g/cm³", "Neighbours: B has 4 N at 1.58 Å. N has 4 B at 1.58 Å.", "Formation energy: −1.123 eV per atom, from α-rhombohedral B (space group R-3m) and N₂ molecules.", "Magnetism: no moments survive from a start with parallel spins.", "Band gap (vdW-DF2): 5.07 eV, indirect, from Γ to X. The least direct gap is 8.78 eV, at Γ."]}, "run_times": {"this_calculation": ["VASP, vdW-DF2 single point, 2 runs (2 atoms): 7 s (7×7×7 k-mesh, spin-polarised, light settings) and 18 s (12×12×12 k-mesh) on 16 vCPUs (AMD EPYC).", "The learned potential PET-OMat, finite-difference Hessian to precondition DFT's relaxation (2 atoms): 5 s on 4 vCPUs (AMD EPYC).", "VASP, vdW-DF2 relaxation (2 atoms, 7×7×7 k-mesh, 3 steps): 12 s on 16 vCPUs (AMD EPYC).", "VASP, vdW-DF2 single point with band energies (2 atoms, 9×9×9 k-mesh, bands at 150 k-points): 13 s on 16 vCPUs (Intel Xeon).", "Together these used 14 vCPU-minutes."]}}